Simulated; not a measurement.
{"formula": "Rb3InS3", "space_group": "C2/m", "property": "band gap", "method": {"name": "HSE06, without phonons or spin–orbit coupling, but for the values that name the coupling", "program": "dft", "known_error": "In our tests on 150 semiconductors to which it gave 1 to 4 eV, HSE06 missed the measured gap by 0.3 eV on average, and was up to about 1 eV too narrow in ionic ones."}, "notes": ["Coordinates of k are in the reciprocal axes of the conventional cell."], "values": {"band_gap_eV": 3.41, "gap_type": "indirect", "valence_top_at": "zone-boundary point k = (0, 1, 0)", "conduction_bottom_at": "Γ", "least_direct_gap_eV": 3.46, "least_direct_gap_at": "Γ", "band_gap_with_spin_orbit_eV": 3.41}, "structure": {"cell": {"a": 8.958, "b": 13.479, "c": 7.861, "beta": 101.36}, "sites": [["Rb", "4g", 0, 0.1768, 0], ["Rb", "4h", 0, 0.2465, 0.5], ["Rb", "4i", 0.3887, 0, 0.1458], ["In", "4i", 0.176, 0, 0.6486], ["S", "4i", 0.1013, 0, 0.3213], ["S", "8j", 0.199, 0.351, 0.2228]], "relaxed_in": "r²SCAN+rVV10", "starting_structure": "a calculated one from the Materials Project"}, "ground_state": {"method": "r²SCAN+rVV10", "program": "dft", "energy_above_hull_meV_per_atom": 0, "band_gap_eV": 2.76, "magnetic_order": "none"}, "notes_on_the_results": {"notes": ["Spin–orbit coupling doesn't change the gap in r²SCAN on this structure, and so is taken not to change HSE06's."]}, "run_times": {"this_property": ["HSE06 single point with band energies (14 atoms, 3×3×3 k-mesh, bands at 5 k-points): 31 s on 16 vCPUs (AMD EPYC).", "r²SCAN single point (14 atoms, 3×3×3 k-mesh): 7 s on 4 vCPUs (AMD EPYC).", "r²SCAN single point (14 atoms, 96 k-points): 10 s on 16 vCPUs (AMD EPYC).", "r²SCAN single point with band energies (14 atoms, 3×3×3 k-mesh, bands at 68 k-points): 13 s on 16 vCPUs (AMD EPYC).", "r²SCAN single point with band energies (14 atoms, 3×3×3 k-mesh, bands at 21 k-points): 20 s on 4 vCPUs (AMD EPYC).", "r²SCAN+SOC single point with band energies (14 atoms, 3×3×3 k-mesh, with a search for the band edges over many further k-points): 15 s on 16 vCPUs (AMD EPYC).", "Together these used 20 vCPU-minutes.", "Of these, the runs added for a study of the band edges with spin–orbit coupling (methods run: r²SCAN, r²SCAN+SOC) used 12 vCPU-minutes.", "A calculation may also rest on runs that weren't added for it."]}}